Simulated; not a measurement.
{"formula": "AuAlSe2", "space_group": "Ibam", "property": "point defect", "of": {"defect": "Al vacancy"}, "method": {"name": "HSE06 supercell at one k-point, with the atoms held where r²SCAN+rVV10 left them after a search in PBEsol, and corrected for its size", "program": "VASP 6.6.1, with our DFT code for the band gap and the permittivities, and pydefect 0.10.1 for the correction", "known_error": "This sort of defect wasn't checked systematically, but donors' levels deeper than 0.1 eV were 0.3 eV from measured ones on average, and anion vacancies' 0.5 eV; it binds localised holes less deeply than our study in r²SCAN, by up to 2 eV in the widest gaps."}, "notes": ["Charges from +1 to −3 were calculated, in a supercell of 48 atoms whose images lie 11.3 Å apart. There, at one mean-value k-point, away from Γ, VASP relaxed 30 defect structures with PBEsol, and then, with r²SCAN+rVV10, the best at each charge that the defect held. A relaxation stops, often at its first step in the second functional, once it is predicted to gain under 4 meV more in the first or 8 meV in the second, and that gain is counted. One that runs out of steps may have up to 50 meV left. The size correction (after Kumagai and Oba) uses a static permittivity of 5.9 to 9.5 by axis.", "At a charge of −1 or above, the vacancy's holes can bond the anions around it in many ways. So further starting structures brought those anions together, or moved one towards the empty site. The most promising new structures, if any, were also relaxed in r²SCAN+rVV10, and count where it finds them clearly lower. A still lower one isn't ruled out.", "The remaining notes are on the crystal's structure and ground state.", "The gap in r²SCAN+rVV10 is typically 20 to 30% too narrow, by our tests.", "With spin–orbit coupling a gap in r²SCAN+rVV10 is usually too narrow, so it needn't be nearer the real one than the gap without."], "caution": "Some of these results are doubtful; see the notes after them.", "values": {"host_band_gap_eV": 2.03, "stable_charges": [0, -1, -2, -3], "transition_levels": [{"charges": "0/-1", "above_valence_band_eV": 0.07, "below_conduction_band_eV": 1.97, "kind": "shallow acceptor"}, {"charges": "-1/-2", "above_valence_band_eV": 0.9, "below_conduction_band_eV": 1.13}, {"charges": "-2/-3", "above_valence_band_eV": 1.04, "below_conduction_band_eV": 1.0}]}, "structure": {"cell": {"a": 6.598, "b": 9.407, "c": 6.189}, "sites": [["Au", "4c", 0, 0, 0], ["Al", "4b", 0.5, 0, 0.25], ["Se", "8j", 0.1911, 0.3551, 0]], "relaxed_in": "r²SCAN+rVV10", "starting_structure": "a guess, made by putting other elements into another crystal's structure, and relaxing or resizing it with learned potentials"}, "ground_state": {"method": "r²SCAN+rVV10", "program": "our DFT code", "energy_above_hull_meV_per_atom": 1, "magnetic_order": "none"}, "notes_on_the_results": {"notes": ["VASP then ran HSE06 on five of the defect's structures and on the perfect cell, with the atoms held. Those are the states that were stable in r²SCAN or might become so, and the hybrid hasn't tested any other charge. The valence-band top is the perfect cell's highest level, moved by r²SCAN's step from its k-point to the true top, and the gap of 2.0 eV is HSE06's by our DFT code. These values leave out spin–orbit coupling, which narrows the ground state's gap by 0.13 eV.", "As the Fermi level rises through the gap, the defect's charge goes from 0 to −1, then −2, then −3. (0/−1) is shallow: no deeper state of its hole was found, and a hydrogen-like model with a calculated band mass of 0.31 free-electron masses binds it by roughly 0.066 eV. (−1/−2) lies 0.90 eV above the valence-band top and 1.13 eV below the conduction-band bottom. (−2/−3) lies 1.04 eV above the valence-band top and 1.00 eV below the conduction-band bottom. No positive state was found to be stable in the gap.", "Counting from the valence-band top, the study from r²SCAN+rVV10's energies, in the same gap, has (0/−1) shallow, about 0.066 eV from the valence-band top by a hydrogen-like model; (−1/−2) unsettled at 0.50 eV; (−2/−3) at 1.18 eV. That study's energy at a charge of −2 isn't plain r²SCAN's, whose self-interaction tends to spread a carrier. The trapped hole's energy is taken from its orbital, as calculated in the same structure without that carrier.", "At a charge of −3, its 4 nearest Se (at first 2.42 Å away) move about 0.15 Å outwards. At a charge of −2, with one unpaired electron and 75% of the atoms' spin on two Se, its 4 nearest Se (at first 2.42 Å away) move by up to 0.2 Å outwards and 0.1 Å inwards. At a charge of −1, its 4 nearest Se (at first 2.42 Å away) move by up to 0.2 Å outwards and 0.6 Å inwards, and two Se have formed a bond of 2.49 Å.", "With self-interaction taken out, the study in r²SCAN traps a hole 1.18 eV from the valence-band top, at a charge of −2. Methods can differ by half an eV or more on such a carrier, even on one structure.", "A shallow level's depth isn't the hybrid's own, since the model takes its mass and permittivity from the study in r²SCAN. The charge −2 is stable by only 0.07 eV, which is within this method's error, so it may not be stable at all.", "The remaining notes are on the crystal's structure and ground state.", "Only estimates put some other structures of this formula higher, so one may still be lower. They rest partly on a stored DFT result in our DFT code's r²SCAN+D4, shifted by a fit to the scale of our DFT code's r²SCAN+rVV10, and partly on a structure that a learned potential relaxed, and DFT didn't."]}, "run_times": {"this_property": ["Our DFT code, r²SCAN single point, 2 runs (8 atoms): 5 s (48 k-points) and 9 s (192 k-points) on 4 vCPUs (AMD EPYC).", "Our DFT code, r²SCAN single point with band energies, 5 runs (8 atoms, 48 k-points): from 5 s (bands at 7 k-points) to 16 s (bands at 76 k-points) on 4 vCPUs (AMD EPYC), summing to 38 s.", "Our DFT code, HSE06 single point with band energies (8 atoms, 48 k-points, bands at 2 k-points): 20 s on 16 vCPUs (AMD EPYC).", "Our DFT code, r²SCAN single point with band energies (8 atoms, 5×5×5 k-mesh, bands at 4 k-points): 9 s on 4 vCPUs (Intel Xeon).", "Our DFT code, r²SCAN DFPT Γ-point phonons, permittivity and Born charges with their ground state (8 atoms, 72 k-points, further k-points of its own for the field's response): 40 s on 16 vCPUs (Intel Xeon).", "pydefect, finite-size charge corrections, 47 runs: 1 to 6 s each on 4 vCPUs, summing to 2.0 min.", "Its runs, timed or not, include those on the perfect crystal, and the semilocal search for the defect's structures."]}}